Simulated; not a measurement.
{"formula": "RbHgF4", "space_group": "C2/c", "property": "magnetic ground state among collinear orders", "method": {"name": "r²SCAN", "program": "dft", "known_error": "On insulators without a U in our tests, it told rightly whether a magnet has a net moment or is an antiferromagnet in 124 of 135, missed measured ordered moments by 0.4 μB on average, and gave an order to 9 of 22 that really have none. Its competing phases and elements may have used any of our builds. Put on one zero, their energies agreed within 0.13 meV per atom in nine of ten, but about one magnetic run in fifty ended in another state."}, "notes": ["The moments are spins alone, and a site's is that within a sphere whose radius is about 0.4 of its atom's shortest bond.", "A label such as F1 counts that element's sites, in the structure's order.", "The values with spin–orbit coupling rest on a further run, with no atom moved and the spins started along c. All the others leave it out."], "caution": "Some of these results are doubtful; see the notes after them.", "values": {"magnetic_order": "antiferromagnetic", "kind_of_order_is_decided_in_this_method": true, "net_moment_μB_per_formula_unit": 0.0, "site_moments_μB": {"Hg": [0.33, -0.33], "F1": [0.17, -0.17], "F2": [0.15, -0.15]}, "with_spin_orbit": {"sizes_of_spin_moments_μB": {"Hg": 0.33, "F": 0.16}}, "without_it_on_the_same_k_points": {"sizes_of_spin_moments_μB": {"Hg": 0.33, "F": 0.16}}, "list_of_orders": [{"order": "the ground state's order (spins opposed in none of the Hg–Hg pairs at 3.99 Å and all at 4.43 Å)", "energy_meV_per_magnetic_atom": -5.7}, {"order": "spins opposed in half of the Hg–Hg pairs at 3.99 Å and half at 4.43 Å", "energy_meV_per_magnetic_atom": -5.5}, {"order": "spins opposed in all of the Hg–Hg pairs at 3.99 Å and none at 4.43 Å", "energy_meV_per_magnetic_atom": -5.3}, {"order": "spins opposed in none of the Hg–Hg pairs at 3.99 Å and half at 4.43 Å", "energy_meV_per_magnetic_atom": -2.9}, {"order": "parallel spins", "energy_meV_per_magnetic_atom": 0}]}, "structure": {"cell": {"a": 8.021, "b": 11.026, "c": 6.202, "beta": 127.47}, "sites": [["Rb", "4e", 0, 0.1265, 0.25], ["Hg", "4e", 0, 0.6136, 0.25], ["F", "8f", 0.1721, 0.2579, 0.7256], ["F", "8f", 0.1904, 0.486, 0.2533]], "relaxed_in": "r²SCAN", "starting_structure": "a calculated one from the Alexandria database"}, "ground_state": {"method": "r²SCAN", "program": "dft", "energy_above_hull_meV_per_atom": 8}, "notes_on_the_results": {"notes": ["By their coarse meshes of k-points, the list's energies can be several meV off.", "The crystal lies 8 meV per atom above another structure of this formula, one from Alexandria in space group C2/c too but with its atoms arranged differently.", "Spins are parallel out to 3.99 Å, and opposed in all of the Hg–Hg pairs at 4.43 Å and in none at 6.20 Å. The spins form alternating (100) layers, 3.2 Å apart.", "This is the lowest state found from 11 collinear starts. The list's distances and energies, per Hg, are from rougher runs with fewer k-points, on the structure relaxed from parallel spins. With the full k-points, and relaxed only where that promised a gain, this state lies 5.7 meV per Hg below parallel spins. Relaxing this order promised next to no gain, so its structure is the one to which the parallel start relaxed. The list leaves out further states, from −2.7 up.", "At its size, the gap in r²SCAN is typically 20 to 40% too narrow, by our tests, and can be under half the real one."]}}